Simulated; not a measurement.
{"formula": "RuAl", "space_group": "Pm-3m", "property": "the elastic constants, and the bulk, shear and Young's moduli", "method": {"name": "small strains, starting from the crystal as relaxed in PBEsol", "program": "our DFT code", "run_in": "PBEsol", "as_run": ["Our DFT code strained the relaxed crystal, in PBEsol."], "in_general": "The cell is strained slightly along each independent direction, its atoms are relaxed, and the elastic constants are read from the stresses, in the ground state's own method and magnetic order. The moduli are Hill's means for a dense polycrystal at 0 K. They say how a perfect crystal gives at first, and nothing of when it yields or breaks. Our DFT code, VASP or ABINIT gives the forces and stresses, and our own scripts fit the constants to them. Outside our DFT code they also relax the atoms, and they correct VASP's stress for its cutoff."}, "notes": ["Our DFT code strained the relaxed crystal, in PBEsol."], "values": {"bulk_modulus_in_GPa": 221, "shear_modulus_in_GPa": 115, "Young's_modulus_in_GPa": 293}, "structure": {"cell": {"a": 2.976}, "sites": [["Ru", "1a", 0, 0, 0], ["Al", "1b", 0.5, 0.5, 0.5]], "relaxed_in": "PBEsol", "starting_structure": "a measured one from the Crystallography Open Database"}, "notes_on_the_results": {"notes": ["Elastic constants in GPa (atoms relaxed under strains of about 2%): C₁₁ = 340, C₁₂ = 162, C₄₄ = 135.", "A polycrystal, by Hill's mean: bulk modulus 221 GPa, shear modulus 115 GPa, Young's modulus 293 GPa, Poisson's ratio 0.28."]}, "run_times": {"this_calculation": ["Our DFT code, PBEsol relaxation in a fixed cell for the elastic constants, 2 runs (2 atoms, 27×27×27 k-mesh, 1 step): 3 s each on 16 vCPUs (AMD EPYC)."]}}